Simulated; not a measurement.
{"formula": "HfSe2", "space_group": "P-3m1", "property": "point defect", "of": {"defect": "interstitial Hf"}, "method": {"name": "HSE06 supercell at one k-point, with the atoms relaxed from where r²SCAN+rVV10 left them after a search in PBEsol, and corrected for its size, with r²SCAN+rVV10's changes of energy in a larger supercell of 108 atoms", "program": "VASP 6.6.1, with our DFT code for the band gap and the permittivities, our DFT code for the step to the valence-band top and the gap's change on relaxing, and pydefect 0.10.1 for the correction", "known_error": "This sort of defect wasn't checked systematically, but donors' levels deeper than 0.1 eV were 0.3 eV from measured ones on average, and anion vacancies' 0.5 eV; those tests had no larger supercell and no relaxation in the hybrid. Any check of this hybrid's levels against measurement, here or in the notes, used r²SCAN's step from the supercell's highest filled level to the valence-band top. None was repeated with the hybrid's own step, which is used here. That step is calculated in our DFT code, and is taken to be the same in VASP. VASP's relaxation of the perfect crystal in the hybrid isn't borne out by our DFT code, in which it raises the energy by 0.3 meV per atom, so its effect on the band edges is unsure."}, "notes": ["Charges from +4 to +2 were calculated, in a supercell of 54 atoms whose images lie 11.3 Å apart. There, at one mean-value k-point, away from Γ, VASP relaxed nine defect structures with PBEsol, and then, with r²SCAN+rVV10, the best at each charge that the defect held. A relaxation stops, often at its first step in the second functional, once it is predicted to gain under 4 meV more in the first or 8 meV in the second, and that gain is counted. One that runs out of steps may have up to 50 meV left. The size correction (after Kumagai and Oba) uses a static permittivity of 6 to 44 by axis.", "Each charge's spin was chosen in PBEsol, at a k-point that splits degenerate levels, so a higher one may be the true one. Only the nearest neighbours are listed, so longer bonds may be left out.", "A shallow level's depth isn't the hybrid's own, since the model takes its mass and permittivity from the study in r²SCAN.", "The remaining notes are on the crystal's structure and ground state.", "With spin–orbit coupling a gap in r²SCAN+rVV10 is usually too narrow, so it needn't be nearer the real one than the gap without."], "caution": "Some of these results are doubtful; see the notes after them.", "values": {"host_band_gap_eV": 1.18, "stable_charges": [4, 3, 2, 1, 0], "further_charges_may_be_stable": true, "transition_levels": [{"charges": "+4/+3", "above_valence_band_eV": null, "below_conduction_band_eV": null}, {"charges": "+3/+2", "above_valence_band_eV": null, "below_conduction_band_eV": null}, {"charges": "+2/+1", "above_valence_band_eV": 1.13, "below_conduction_band_eV": 0.05, "kind": "shallow donor"}, {"charges": "+1/0", "above_valence_band_eV": 1.17, "below_conduction_band_eV": 0.01, "kind": "shallow donor"}]}, "structure": {"cell": {"a": 3.752, "c": 6.207}, "sites": [["Hf", "1a", 0, 0, 0], ["Se", "2d", "1/3", "2/3", 0.2511]], "relaxed_in": "r²SCAN+rVV10", "starting_structure": "a calculated one from the Materials Project"}, "ground_state": {"method": "r²SCAN+rVV10", "program": "our DFT code", "energy_above_hull_meV_per_atom": 0, "magnetic_order": "none"}, "notes_on_the_results": {"notes": ["VASP then relaxed the perfect cell and three of the defect's structures in HSE06, on the same lattice but without dispersion forces. The perfect cell's atoms moved by up to 0.01 Å, which gained 0.02 eV, and the defect's structures were given the same moves beforehand. The valence-band top is the perfect cell's highest level, moved by HSE06's own step from its k-point to the true top. The gap of 1.18 eV is HSE06's by our DFT code on r²SCAN's structure, plus the 0.02 eV by which relaxing widened it in the crystal's own cell. These values leave out spin–orbit coupling, which narrows the ground state's gap by 0.18 eV. The step from the perfect cell's highest filled level to the valence-band top is 0.29 eV, by two HSE06 runs in our DFT code: the relaxed perfect supercell at its one k-point, and the crystal's own cell on a k-mesh, with its atoms given that part of the supercell's moves which keeps the crystal's symmetry. Having only one k-point shifts that level, usually downwards through the exact exchange, and counting the step from it cancels that error.", "A carrier is widely spread in the hybrid. In so small a cell its exchange with itself and the size correction then make its level too deep, so that isn't settled.", "With r²SCAN+rVV10, VASP also relaxed the states that are stable or nearly so in a larger supercell, of 108 atoms whose images lie 14.4 Å apart, and corrected them likewise. That changed their energies by +1.03 eV at +4, +0.60 eV at +3 and +0.30 eV at +2. HSE06 wasn't run in that cell, and its energies at those charges are given the same changes.", "As the Fermi level rises through the gap, the defect's charge goes from +4 to +3, then +2, then +1, then 0. (+4/+3) isn't settled, and came out 0.57 eV above the valence-band top and 0.61 eV below the conduction-band bottom. (+3/+2) isn't settled, and came out 0.70 eV above the valence-band top and 0.48 eV below the conduction-band bottom. (+2/+1) is shallow: no supercell had that charge, and a hydrogen-like model with a calculated band mass of 0.5 free-electron masses binds it by roughly 0.051 eV. (+1/0) is shallow: no supercell had that charge, and a hydrogen-like model with a calculated band mass of 0.5 free-electron masses binds it by roughly 0.013 eV. No negative state was found to be stable in the gap.", "At a charge of +4, it has 6 Se at 2.64 Å. At a charge of +3, with one unpaired electron and 37% of the atoms' spin on one Hf, it has 6 Se at 2.66 Å. At a charge of +2, it has 6 Se at 2.67 Å and 2 Hf at 3.15 Å.", "The defect's own relaxation in HSE06 gained 0.01 eV at +4, 0.01 eV at +3 and 0.02 eV at +2. At a charge of +3 and +2 a carrier has a wide orbital, which in so small a cell gains up to 0.10 eV too much by exchange with itself, so it may be bound that much less.", "No figures are given for its capture of an electron at a charge of +4, since the larger supercell changed the energies of the two charges very unequally, but the atoms' relaxation between them was calculated only in the smaller one.", "Where Hf has a partly filled d or f shell, its levels are less sure, since its starting structures and spins are r²SCAN's, and a hybrid too can misplace such a shell. No run was made at a charge of +1 and 0, so a deeper state there isn't ruled out. No run was made at a negative charge, since the search stops where PBEsol shows no level of the defect's own for more electrons, so such a state isn't ruled out.", "The remaining notes are on the crystal's structure and ground state.", "At its size, the gap in r²SCAN+rVV10 is typically 20 to 40% too narrow, by our tests, and can be under half the real one."]}, "run_times": {"this_property": ["Our DFT code, r²SCAN single point, 2 runs (3 atoms): 5 s (144 k-points) and 8 s (600 k-points) on 4 vCPUs (AMD EPYC).", "Our DFT code, r²SCAN single point with band energies, 4 runs (3 atoms): from 5 s (320 k-points, bands at 15 k-points) to 7 s (320 k-points, bands at 207 k-points) on 4 vCPUs (AMD EPYC), summing to 23 s.", "Our DFT code, HSE06 single point with band energies (3 atoms, 243 k-points, bands at 4 k-points): 40 s on 16 vCPUs (AMD EPYC).", "Our DFT code, r²SCAN DFPT Γ-point phonons, permittivity and Born charges with their ground state (3 atoms, 243 k-points, 1,125-point k-mesh for the density and further k-points of its own for the field's response): 58 s on 4 vCPUs (AMD EPYC).", "pydefect, finite-size charge corrections, 20 runs: 2 to 4 s each on 4 vCPUs, summing to 55 s.", "Our DFT code, HSE06 single point of the perfect supercell for the step to the valence-band top (54 atoms, 1 k-point): 33 s on 16 vCPUs (Intel Xeon).", "Our DFT code, HSE06 single point with band edges, on the relaxed atoms, for the step to the valence-band top (3 atoms, 256 k-points): 12 s on 16 vCPUs (Intel Xeon).", "Our DFT code, HSE06 single point with band edges for the step to the valence-band top (3 atoms, 256 k-points): 10 s on 16 vCPUs (Intel Xeon).", "Its runs, timed or not, include those on the perfect crystal, and the semilocal search for the defect's structures."]}}